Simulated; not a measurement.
{"formula": "Ca3MoO6", "space_group": "P2_1/c", "property": "refractive index and optical absorption", "method": {"name": "r²SCAN by independent particles, moved to HSE06's gap, without excitons, local fields, phonons or spin–orbit coupling", "program": "dft", "known_error": "In our tests on 54 crystals with direct gaps over 1.2 eV, it missed the refractive index measured below the gap by 3% on average, while Abbe numbers were about a quarter too high, and absorption near the edge was often only half the measured."}, "notes": ["The onsets share the error of HSE06's gap. In our tests on 25 oxides of early transition metals to which it gave 2 to 4 eV, HSE06 missed the measured gap, mostly an edge of absorption, by 0.4 eV on average, and was usually too wide.", "The remaining notes are on the crystal's structure and ground state.", "The gap in r²SCAN is typically 20 to 30% too narrow, by our tests."], "caution": "The crystal's structure or ground state is in some doubt; see the notes after the results.", "values": {"refractive_index_at_long_wavelengths": 2.13, "electronic_permittivity": 4.53, "refractive_index_at_589_nm": 2.21, "refractive_index_at_589_nm_by_polarisation": {"at 3° from c": 2.19, "along b": 2.23, "nearly perpendicular to the bc plane": 2.23}, "birefringence_at_long_wavelengths": 0.036, "birefringence_at_589_nm": 0.044, "abbe_number": 17, "onset_of_direct_absorption_at_1_per_μm_eV": 4.04, "onset_above_band_gap_eV": 0.24, "onset_of_direct_absorption_at_10_per_μm_eV": 4.2, "direct_absorption_at_589_nm_per_μm": 0, "efficiency_of_an_ideal_solar_cell_0.5_μm_thick_by_direct_absorption_percent": 0.0}, "structure": {"cell": {"a": 5.513, "b": 5.812, "c": 9.677, "beta": 124.51}, "sites": [["Ca", "2a", 0, 0, 0], ["Ca", "4e", 0.2262, 0.0601, 0.7433], ["Mo", "2d", 0.5, 0, 0.5], ["O", "4e", 0.1657, 0.1752, 0.4493], ["O", "4e", 0.2608, 0.725, 0.4279], ["O", "4e", 0.3913, 0.0541, 0.2753]], "relaxed_in": "r²SCAN", "starting_structure": "a calculated one from the Alexandria database"}, "ground_state": {"method": "r²SCAN", "program": "dft", "energy_above_hull_meV_per_atom": 8, "magnetic_order": "none"}, "notes_on_the_results": {"notes": ["Every transition is moved up by 0.99 eV, which makes the least direct gap 4.00 eV, as in HSE06. The band gap in HSE06 is 3.80 eV, and without phonons nothing is absorbed between the two.", "The transition across r²SCAN's least direct gap, at Γ, is weak: its Kane energy 2|p|²/m is 0.20 eV, as a mean over polarisations. The first transition at that point whose mean Kane energy is 1 eV or more lies 0.28 eV higher.", "The polarisations' onsets lie close together: their spread, from where one reaches 1 per μm to where all do, is 0.06 eV.", "Up to 11 eV, the mean ε₂, smoothed, has peaks of 7.7 at 4.8 eV and 5.8 at 8.9 eV.", "The remaining notes are on the crystal's structure and ground state.", "The crystal lies 8 meV per atom above another structure of this formula, one from Alexandria in space group R-3."]}, "run_times": {"this_property": ["HSE06 single point with band energies (20 atoms, 36 k-points, bands at 4 k-points): 91 s on 16 vCPUs (AMD EPYC).", "r²SCAN single point with independent-particle optics, 2 runs (20 atoms, 72 k-points): 24 s (1 k-point for the optics, 71 empty bands) and 6.9 min (97 empty bands) on 4 vCPUs (AMD EPYC).", "Together these used 53 vCPU-minutes."]}}